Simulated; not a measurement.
{"material": "NbCr₂ on Ga₂AsP(110)", "family": "metallic compounds on III–V and II–VI semiconductors", "design": {"semiconductor": "Ga2AsP", "face": "(110)", "contact": "NbCr2"}, "name": "NbCr₂ on Ga₂AsP(110)", "semiconductor": "Ga2AsP", "semiconductor_face": "(110)", "contact": "NbCr2", "contact_structure": "relaxed from COD 1524739", "contact_space_group": "Fd-3m", "spin": "none, so any magnetic order is left out", "terminating_element": null, "segregated_element": null, "method": "Periodic cells of alternating semiconductor and contact, each with two interfaces and its own orientation of the contact, which takes the strain. The learned potential PET-MAD chose each cell's endings and arrangement. Our DFT code then relaxed all but the semiconductor's middle in r²SCAN (PAW, 480 eV). A barrier joins r²SCAN's Fermi level to the bulk's HSE06 band edges through the electrostatic potential in that middle, with spin–orbit coupling in the valence edge. It and the interface energy are means of the cell's two interfaces. The interface energy is against the bulk semiconductor and the strained contact, whose strain energy is the learned potential's, at the chemical potentials given, which are in the middle of any range that is left free, and against the pure element for any added atoms. That with no reservoir has each cell at the potentials that favour it least, of those that the two crystals allow with the difference between the two mixed elements held as given. A relaxation has settled once its forces are under 0.12 eV/Å and the next step promises under 0.03 eV, or once they are under 0.35 eV/Å and two steps have gained under 0.03 eV.", "check_against_measurements": {"summary": "This method failed its comparison with measurements on such contacts. Against 47 published barriers of cleanly laid contacts on III–V crystals, nearly all pure metals and two on an antimony-covered face, it was 0.30 eV off (root mean square), and 0.19 eV too low on average. The difference between two contacts on one crystal was 0.22 eV off, which is worse than the 0.17 eV of predicting none, though the difference between two semiconductors under one metal did beat that. These compounds, the ordered alloys and interface energies are unchecked. So these values are this method's, and aren't known to be a real contact's.", "properties": {}}, "notes": ["arsenic's chemical potential is against its layers as r²SCAN relaxed them, which lie much further apart than in grey arsenic", "every interface is clean and at 0 K; the search lets the outer 3 to 4 Å of each crystal mix, which for a reactive metal can take up most or all of the contact, as that may be only 11 Å thick", "the search is short and can miss the lowest arrangement, and the barriers have no image lowering or band bending", "the k-mesh is shifted to leave out the zone's centre, so states at a band's very edge aren't sampled; a negative barrier means that the Fermi level lies in the band, and its size is rough", "VASP supplied the band edges' small steps from the k-mesh to the true extrema, and the spin–orbit shift", "the two mixed elements' chemical potentials differ as the energies of formation of GaAs and GaP do, or as nearly as the contact allows", "Ga₂AsP is an ordered crystal, which stands for the alloy with equal parts"], "caution": "Some of these results are doubtful; see the notes after them.", "electron_barrier_eV": 0.68, "hole_barrier_eV": 1.13, "hse06_band_gap_eV": 1.81, "interface_energy_J_per_m2": 0.59, "interface_energy_with_no_reservoir_J_per_m2": 0.93, "values_are": "means over the cells", "cells_without_a_result": 0, "barrier_standard_error_eV": 0.14, "barrier_standard_error_is": "from the 0.14 eV by which such a contact's cells usually scatter", "chemical_potentials_against_the_elements_eV": {"Ga": -0.44, "As": -0.44, "P": -0.59, "Nb": -0.04, "Cr": -0.02}, "cells": [{"contact_face": "(110)", "contact_strains_percent": [-1.5, -1.5], "area_angstrom2": 65.6, "formula": "As21Cr42Ga36Nb25P21", "electron_barrier_eV": 0.68, "hole_barrier_eV": 1.13, "interface_energy_J_per_m2": 0.59, "k_mesh": [4, 4, 1], "largest_force_eV_per_angstrom": 0.118, "relaxation_settled": true, "thickest_mixed_layer_angstrom": 2.3, "contact_atoms": 67, "contact_atoms_over_3.6_angstrom_from_the_semiconductors": 40, "structure_from_the_learned_potential": {"lattice_angstrom": [[3.93, 5.561, 0.0], [-7.861, 5.561, 0.0], [-1.989, 1.393, 38.937]], "species": ["Cr", "Cr", "Cr", "Cr", "Nb", "Nb", "Nb", "Nb", "Cr", "Cr", "Cr", "Cr", "Nb", "Nb", "Nb", "Nb", "As", "Cr", "Cr", "Cr", "As", "As", "P", "P", "P", "Ga", "Ga", "Ga", "Ga", "Ga", "Ga", "As", "As", "As", "Ga", "P", "Ga", "P", "Ga", "P", "As", "Ga", "As", "Ga", "As", "Ga", "Ga", "P", "Ga", "P", "Ga", "P", "As", "Ga", "As", "Ga", "As", "Ga", "Ga", "P", "Ga", "P", "Ga", "P", "As", "Ga", "As", "Ga", "As", "Ga", "Ga", "P", "Ga", "P", "Ga", "P", "As", "As", "As", "Ga", "Ga", "Ga", "Ga", "P", "Ga", "Ga", "P", "P", "Ga", "Ga", "As", "As", "As", "Nb", "Ga", "P", "P", "Cr", "Cr", "Nb", "Nb", "Nb", "Cr", "Nb", "P", "Cr", "Cr", "Cr", "Cr", "Nb", "Nb", "Nb", "Nb", "Cr", "Cr", "Cr", "Cr", "Cr", "Cr", "Cr", "Cr", "Nb", "Nb", "Nb", "Nb", "Cr", "Cr", "Cr", "Cr", "Cr", "Cr", "Cr", "Cr", "Nb", "Nb", "Nb", "Nb", "Cr", "Cr", "Cr", "Cr", "Cr", "Cr", "Cr", "Cr"], "cartesian_positions_angstrom": [[-5.706, 6.839, -14.695], [-1.768, 4.069, -14.699], [0.198, 2.687, -14.691], [-3.74, 5.449, -14.672], [-2.282, 9.626, -14.679], [2.68, 4.068, -14.678], [1.666, 6.841, -14.663], [-1.28, 6.838, -14.646], [-3.777, 3.342, -13.53], [0.219, 4.818, -13.518], [0.171, 0.65, -13.378], [-3.73, 7.453, -13.383], [1.745, 2.673, -12.269], [-1.384, 2.656, -12.252], [-5.289, 5.45, -12.236], [-2.223, 5.496, -12.199], [-3.726, 9.584, -12.202], [-1.774, 8.163, -12.136], [2.219, 5.505, -12.101], [0.237, 6.793, -12.012], [-3.712, 3.608, -11.152], [0.162, 4.358, -11.162], [-5.972, 6.962, -10.029], [1.99, 7.03, -10.028], [-2.0, 7.151, -9.981], [-3.967, 11.108, -9.976], [-3.917, 5.763, -9.721], [-0.068, 5.961, -9.352], [-5.857, 8.229, -7.941], [-1.946, 2.759, -7.894], [-1.975, 8.346, -7.866], [-3.948, 9.728, -7.952], [-3.915, 4.2, -7.85], [0.049, 4.162, -7.762], [-3.925, 5.614, -5.864], [-1.963, 6.962, -5.921], [-0.008, 0.017, -5.926], [-5.902, 6.937, -5.935], [0.007, 5.63, -5.826], [1.976, 6.955, -5.929], [-3.93, 4.171, -3.931], [-1.965, 8.293, -3.931], [-3.93, 9.732, -3.931], [-5.896, 8.293, -3.931], [0.0, 4.171, -3.931], [-1.965, 2.732, -3.931], [-3.93, 5.61, -1.965], [-1.965, 6.951, -1.965], [0.0, 0.049, -1.965], [-5.896, 6.951, -1.965], [0.0, 5.61, -1.965], [1.965, 6.951, -1.965], [-3.93, 4.171, 0.0], [-1.965, 8.293, 0.0], [-3.93, 9.732, 0.0], [-5.896, 8.293, 0.0], [0.0, 4.171, 0.0], [-1.965, 2.732, 0.0], [-3.93, 5.61, 1.965], [-1.965, 6.951, 1.965], [0.0, 0.049, 1.965], [-5.896, 6.951, 1.965], [0.0, 5.61, 1.965], [1.965, 6.951, 1.965], [-3.93, 4.171, 3.931], [-1.965, 8.293, 3.931], [-3.93, 9.732, 3.931], [-5.896, 8.293, 3.931], [0.0, 4.171, 3.931], [-1.965, 2.732, 3.931], [-3.942, 5.602, 5.904], [-1.97, 6.947, 5.907], [0.01, 0.04, 5.891], [-5.898, 6.951, 5.908], [-0.011, 5.598, 5.891], [1.96, 6.923, 5.853], [-3.939, 9.688, 7.862], [-0.013, 4.152, 7.872], [-3.932, 4.181, 7.909], [-1.987, 2.737, 7.748], [-1.946, 8.286, 7.861], [-5.918, 8.269, 7.885], [-3.893, 11.192, 9.736], [1.932, 6.906, 9.66], [-0.014, 5.562, 9.859], [-3.972, 5.676, 9.854], [-1.95, 6.947, 9.844], [-5.894, 7.027, 9.898], [-2.03, 2.884, 11.382], [-1.82, 8.262, 11.778], [0.056, 4.116, 11.93], [-3.553, 10.012, 11.958], [-3.883, 4.364, 12.026], [0.885, 1.506, 12.266], [2.273, 3.638, 13.04], [-1.686, 1.629, 13.321], [-1.727, 6.389, 13.42], [-1.77, 4.098, 13.936], [-3.775, 5.489, 14.238], [-0.27, 8.271, 14.294], [0.591, 5.504, 14.31], [-3.31, 8.169, 14.328], [0.214, 2.725, 14.38], [-4.126, 11.024, 14.414], [-5.723, 6.8, 14.53], [-5.685, 4.683, 15.489], [2.159, 3.418, 15.562], [-1.783, 2.033, 15.596], [-1.811, 6.128, 15.654], [-3.254, 4.072, 16.724], [-0.33, 4.078, 16.734], [-4.262, 6.841, 16.794], [0.686, 1.285, 16.812], [-1.789, 8.24, 16.789], [0.186, 6.861, 16.803], [2.14, 5.468, 16.817], [-3.74, 9.614, 16.826], [2.132, 3.38, 18.06], [-1.794, 6.159, 18.058], [-1.783, 1.985, 18.05], [-5.716, 4.745, 18.052], [-3.274, 8.23, 19.286], [0.658, 5.45, 19.277], [3.62, 5.46, 19.293], [-0.308, 8.248, 19.274], [0.175, 2.682, 19.276], [-3.765, 5.447, 19.273], [-1.792, 4.066, 19.264], [-5.721, 6.838, 19.293], [-1.791, 1.984, 20.515], [-5.726, 4.756, 20.549], [-1.793, 6.15, 20.518], [2.137, 3.37, 20.53], [0.653, 1.283, 21.775], [-3.271, 4.058, 21.764], [-0.309, 4.072, 21.77], [-4.244, 6.852, 21.771], [0.184, 6.851, 21.772], [-3.768, 9.62, 21.784], [-1.792, 8.232, 21.774], [2.136, 5.457, 21.772], [-1.782, 6.15, 22.984], [2.135, 3.354, 23.01], [-5.732, 4.763, 23.002], [-1.793, 1.996, 23.007]]}, "structure_relaxed_in_r2scan": {"lattice_angstrom": [[3.93, 5.561, 0.0], [-7.861, 5.561, 0.0], [-2.023, 1.397, 38.962]], "species": ["Cr", "Cr", "Cr", "Cr", "Nb", "Nb", "Nb", "Nb", "Cr", "Cr", "Cr", "Cr", "Nb", "Nb", "Nb", "Nb", "As", "Cr", "Cr", "Cr", "As", "As", "P", "P", "P", "Ga", "Ga", "Ga", "Ga", "Ga", "Ga", "As", "As", "As", "Ga", "P", "Ga", "P", "Ga", "P", "As", "Ga", "As", "Ga", "As", "Ga", "Ga", "P", "Ga", "P", "Ga", "P", "As", "Ga", "As", "Ga", "As", "Ga", "Ga", "P", "Ga", "P", "Ga", "P", "As", "Ga", "As", "Ga", "As", "Ga", "Ga", "P", "Ga", "P", "Ga", "P", "As", "As", "As", "Ga", "Ga", "Ga", "Ga", "P", "Ga", "Ga", "P", "P", "Ga", "Ga", "As", "As", "As", "Nb", "Ga", "P", "P", "Cr", "Cr", "Nb", "Nb", "Nb", "Cr", "Nb", "P", "Cr", "Cr", "Cr", "Cr", "Nb", "Nb", "Nb", "Nb", "Cr", "Cr", "Cr", "Cr", "Cr", "Cr", "Cr", "Cr", "Nb", "Nb", "Nb", "Nb", "Cr", "Cr", "Cr", "Cr", "Cr", "Cr", "Cr", "Cr", "Nb", "Nb", "Nb", "Nb", "Cr", "Cr", "Cr", "Cr", "Cr", "Cr", "Cr", "Cr"], "cartesian_positions_angstrom": [[-5.668, 6.867, -14.725], [-1.713, 4.081, -14.707], [0.26, 2.691, -14.743], [-3.7, 5.481, -14.691], [-2.248, 9.617, -14.688], [2.718, 4.096, -14.687], [1.71, 6.865, -14.684], [-1.254, 6.867, -14.634], [-3.735, 3.388, -13.543], [0.269, 4.833, -13.537], [0.22, 0.675, -13.386], [-3.738, 7.473, -13.381], [1.698, 2.64, -12.302], [-1.329, 2.679, -12.306], [-5.188, 5.49, -12.296], [-2.153, 5.543, -12.168], [-3.682, 9.616, -12.252], [-1.797, 8.082, -12.109], [2.283, 5.537, -12.064], [0.335, 6.802, -12.135], [-3.722, 3.584, -11.146], [0.185, 4.393, -11.164], [-6.012, 6.955, -10.02], [1.946, 7.056, -10.022], [-2.103, 7.172, -9.911], [-3.999, 11.117, -9.961], [-3.955, 5.747, -9.711], [-0.143, 5.989, -9.398], [-5.875, 8.228, -7.942], [-1.944, 2.767, -7.904], [-2.018, 8.353, -7.837], [-3.98, 9.75, -7.921], [-3.939, 4.188, -7.842], [0.033, 4.176, -7.775], [-3.939, 5.614, -5.876], [-1.975, 6.959, -5.899], [-0.025, 0.036, -5.92], [-5.913, 6.946, -5.919], [0.001, 5.632, -5.841], [1.962, 6.97, -5.922], [-3.93, 4.171, -3.931], [-1.965, 8.293, -3.931], [-3.93, 9.732, -3.931], [-5.896, 8.293, -3.931], [0.0, 4.171, -3.931], [-1.965, 2.732, -3.931], [-3.93, 5.61, -1.965], [-1.965, 6.951, -1.965], [0.0, 0.049, -1.965], [-5.896, 6.951, -1.965], [0.0, 5.61, -1.965], [1.965, 6.951, -1.965], [-3.93, 4.171, 0.0], [-1.965, 8.293, 0.0], [-3.93, 9.732, 0.0], [-5.896, 8.293, 0.0], [0.0, 4.171, 0.0], [-1.965, 2.732, 0.0], [-3.93, 5.61, 1.965], [-1.965, 6.951, 1.965], [0.0, 0.049, 1.965], [-5.896, 6.951, 1.965], [0.0, 5.61, 1.965], [1.965, 6.951, 1.965], [-3.93, 4.171, 3.931], [-1.965, 8.293, 3.931], [-3.93, 9.732, 3.931], [-5.896, 8.293, 3.931], [0.0, 4.171, 3.931], [-1.965, 2.732, 3.931], [-3.943, 5.603, 5.912], [-1.968, 6.944, 5.891], [0.007, 0.038, 5.9], [-5.9, 6.953, 5.905], [-0.012, 5.591, 5.9], [1.958, 6.92, 5.838], [-3.947, 9.683, 7.852], [-0.018, 4.143, 7.861], [-3.929, 4.179, 7.901], [-1.987, 2.723, 7.74], [-1.952, 8.288, 7.844], [-5.921, 8.252, 7.904], [-3.907, 11.164, 9.752], [1.926, 6.889, 9.634], [-0.048, 5.574, 9.84], [-3.98, 5.643, 9.886], [-1.976, 6.959, 9.812], [-5.916, 6.994, 9.903], [-1.973, 2.855, 11.384], [-1.811, 8.251, 11.779], [0.062, 4.184, 11.887], [-3.494, 10.054, 12.013], [-3.87, 4.302, 12.004], [0.838, 1.583, 12.252], [2.299, 3.601, 13.0], [-1.677, 1.646, 13.361], [-1.722, 6.422, 13.395], [-1.754, 4.116, 13.877], [-3.795, 5.476, 14.234], [-0.261, 8.287, 14.386], [0.594, 5.483, 14.311], [-3.268, 8.188, 14.401], [0.204, 2.755, 14.452], [-4.136, 11.02, 14.459], [-5.734, 6.842, 14.541], [-5.637, 4.73, 15.501], [2.175, 3.432, 15.555], [-1.821, 2.027, 15.652], [-1.817, 6.099, 15.667], [-3.238, 4.105, 16.747], [-0.332, 4.1, 16.745], [-4.269, 6.868, 16.826], [0.703, 1.313, 16.836], [-1.797, 8.295, 16.824], [0.178, 6.883, 16.821], [2.138, 5.449, 16.829], [-3.73, 9.632, 16.848], [2.125, 3.403, 18.07], [-1.791, 6.2, 18.014], [-1.759, 1.99, 18.043], [-5.707, 4.788, 18.064], [-3.257, 8.265, 19.313], [0.659, 5.486, 19.274], [3.616, 5.476, 19.311], [-0.302, 8.278, 19.274], [0.181, 2.712, 19.285], [-3.745, 5.481, 19.292], [-1.794, 4.105, 19.274], [-5.7, 6.859, 19.306], [-1.777, 2.01, 20.506], [-5.723, 4.782, 20.574], [-1.786, 6.184, 20.525], [2.14, 3.394, 20.545], [0.665, 1.312, 21.788], [-3.257, 4.089, 21.776], [-0.307, 4.106, 21.764], [-4.237, 6.87, 21.807], [0.192, 6.876, 21.78], [-3.773, 9.649, 21.804], [-1.782, 8.266, 21.791], [2.137, 5.48, 21.782], [-1.778, 6.196, 23.017], [2.144, 3.376, 23.036], [-5.717, 4.783, 23.042], [-1.785, 2.01, 23.009]]}}], "notes_on_the_results": {"notes": ["in cell 1 the two interfaces together are rich in the semiconductor's anions, as the search could choose among a face's endings and add atoms; a real contact with fewer to draw on could have another barrier", "in its cell the two crystals have mixed, so the interface isn't abrupt: the barrier there is that of the mixed layer found, and not of the contact's own crystal and face, and the interface energy includes the heat of that reaction, as far as this thin cell and short search let it go", "the search could add or remove atoms at the chemical potentials given, as if from a reservoir, and the interface energy includes what that gained; had the two crystals been their only source, with pure elements left over or the alloy's proportions shifted, the same cells would give 0.93 J/m², or less if those elements reacted in turn"]}, "run_times": ["structure search with the learned potential PET-MAD (145 atoms): 767 s on 16 vCPUs (Intel Xeon).", "r²SCAN relaxation in our DFT code (145 atoms): 227 s on 16 vCPUs (AMD EPYC).", "r²SCAN single point in our DFT code (145 atoms): 1,150 s on 16 vCPUs (AMD EPYC)."]}